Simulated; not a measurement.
{"series": "Ions by the loss of O from Se(O)X, in the gas", "what_changes": "the ligand X", "about": "These values are gathered from the members' own records, and the series may have further members that aren't given here. A pair of members is compared in the methods that have both. The methods disagree on it if two put it in opposite orders, each by more than any stated margin, and it's otherwise too close to tell if one is within that margin. Signs are counted likewise. A percentage is null where the mean size is within the margin. Agreement between methods doesn't show that they're right.", "quantities": [{"quantity": "the threshold at 0 K of dissociative attachment, with the electron on what is lost, in eV", "methods_and_checks": ["A threshold is the least energy that an electron has to bring for the parts at rest, with no barrier or resonance calculated, and a negative one means that the step gives out energy. Single points in PySCF, in a triple-zeta basis with diffuse functions (quadruple zeta for CCSD(T)), on ωB97X-D3(BJ) structures, with a shared spin–orbit shift and, unless the value is vertical, zero-point energy. A member may never have been made. Each ion has the lowest form that any start reached. Other isomers weren't searched for, and may lie lower. Thresholds of attachment aren't checked against measurements."], "members": [{"member": "e⁻ + SeOF → SeF + O⁻ (X = F)", "ωB97M-V": 2.79, "PBE0-D3(BJ)": 2.98, "r²SCAN-D4": 3.13, "B2GP-PLYP-D3(BJ)": 2.92, "CCSD(T)": 2.94}, {"member": "e⁻ + SeOCl → SeCl + O⁻ (X = Cl)", "ωB97M-V": 2.37, "PBE0-D3(BJ)": 2.58, "r²SCAN-D4": 2.72, "B2GP-PLYP-D3(BJ)": 2.51, "CCSD(T)": 2.53}, {"member": "e⁻ + SeOBr → SeBr + O⁻ (X = Br)", "ωB97M-V": 2.27, "PBE0-D3(BJ)": 2.48, "r²SCAN-D4": 2.63, "B2GP-PLYP-D3(BJ)": 2.41, "CCSD(T)": 2.43}, {"member": "e⁻ + SeO(OH) → Se(OH) + O⁻ (X = OH, hydroxo)", "ωB97M-V": 2.57, "PBE0-D3(BJ)": 2.74, "r²SCAN-D4": 2.85, "B2GP-PLYP-D3(BJ)": 2.69, "CCSD(T)": 2.71}], "agreement": {"margin": 0.05, "all methods": {"on_each_member's_sign": {"agree": 4, "disagree": 0}, "on_each_pair's_order": {"agree": 6, "disagree": 0}}, "PBE0-D3(BJ) against ωB97M-V": {"on_each_member's_sign": {"agree": 4, "disagree": 0}, "on_each_pair's_order": {"agree": 6, "disagree": 0}, "mean_difference": 0.195, "mean_absolute_difference_as_percent_of_the_mean_size": 7.8, "mean_absolute_difference_in_changes_between_members_as_percent_of_their_mean_size": 8.0}, "r²SCAN-D4 against ωB97M-V": {"on_each_member's_sign": {"agree": 4, "disagree": 0}, "on_each_pair's_order": {"agree": 6, "disagree": 0}, "mean_difference": 0.333, "mean_absolute_difference_as_percent_of_the_mean_size": 13.3, "mean_absolute_difference_in_changes_between_members_as_percent_of_their_mean_size": 14.2}, "B2GP-PLYP-D3(BJ) against ωB97M-V": {"on_each_member's_sign": {"agree": 4, "disagree": 0}, "on_each_pair's_order": {"agree": 6, "disagree": 0}, "mean_difference": 0.132, "mean_absolute_difference_as_percent_of_the_mean_size": 5.3, "mean_absolute_difference_in_changes_between_members_as_percent_of_their_mean_size": 4.0}, "CCSD(T) against ωB97M-V": {"on_each_member's_sign": {"agree": 4, "disagree": 0}, "on_each_pair's_order": {"agree": 6, "disagree": 0}, "mean_difference": 0.152, "mean_absolute_difference_as_percent_of_the_mean_size": 6.1, "mean_absolute_difference_in_changes_between_members_as_percent_of_their_mean_size": 4.0}}}, {"quantity": "the threshold at 0 K of dissociative ionisation, in eV", "methods_and_checks": ["A threshold is the least energy that an electron has to bring for the parts at rest, with no barrier or resonance calculated, and a negative one means that the step gives out energy. Single points in PySCF, in a triple-zeta basis with diffuse functions (quadruple zeta for CCSD(T)), on ωB97X-D3(BJ) structures, with a shared spin–orbit shift and, unless the value is vertical, zero-point energy. A member may never have been made. Each ion has the lowest form that any start reached. Other isomers weren't searched for, and may lie lower. The check that follows covers only the members that are marked as within it. On 16 measured thresholds of dissociative ionisation (of halomethanes, three hydrides and three carbonyls), ωB97M-V is off by a mean of 0.25 eV (2.1%), which passes the limit of 3% that was set beforehand, as do its trends."], "members": [{"member": "e⁻ + SeOF → SeF⁺ + O + 2 e⁻ (X = F)", "ωB97M-V": 14.06, "PBE0-D3(BJ)": 14.12, "r²SCAN-D4": 14.35, "B2GP-PLYP-D3(BJ)": 14.04, "CCSD(T)": 14.11}, {"member": "e⁻ + SeOCl → SeCl⁺ + O + 2 e⁻ (X = Cl)", "ωB97M-V": 13.17, "PBE0-D3(BJ)": 13.22, "r²SCAN-D4": 13.45, "B2GP-PLYP-D3(BJ)": 13.15, "CCSD(T)": 13.25}, {"member": "e⁻ + SeOBr → SeBr⁺ + O + 2 e⁻ (X = Br)", "ωB97M-V": 12.87, "PBE0-D3(BJ)": 12.91, "r²SCAN-D4": 13.14, "B2GP-PLYP-D3(BJ)": 12.83, "CCSD(T)": 12.94}, {"member": "e⁻ + SeO(OH) → Se(OH)⁺ + O + 2 e⁻ (X = OH, hydroxo)", "ωB97M-V": 13.17, "PBE0-D3(BJ)": 13.2, "r²SCAN-D4": 13.42, "B2GP-PLYP-D3(BJ)": 13.15, "CCSD(T)": 13.25}], "agreement": {"margin": 0.05, "all methods": {"on_each_member's_sign": {"agree": 4, "disagree": 0}, "on_each_pair's_order": {"agree": 5, "disagree": 0, "too_close_to_tell": 1}}, "PBE0-D3(BJ) against ωB97M-V": {"on_each_member's_sign": {"agree": 4, "disagree": 0}, "on_each_pair's_order": {"agree": 5, "disagree": 0, "too_close_to_tell": 1}, "mean_difference": 0.045, "mean_absolute_difference_as_percent_of_the_mean_size": 0.3, "mean_absolute_difference_in_changes_between_members_as_percent_of_their_mean_size": 2.8}, "r²SCAN-D4 against ωB97M-V": {"on_each_member's_sign": {"agree": 4, "disagree": 0}, "on_each_pair's_order": {"agree": 5, "disagree": 0, "too_close_to_tell": 1}, "mean_difference": 0.272, "mean_absolute_difference_as_percent_of_the_mean_size": 2.0, "mean_absolute_difference_in_changes_between_members_as_percent_of_their_mean_size": 3.6}, "B2GP-PLYP-D3(BJ) against ωB97M-V": {"on_each_member's_sign": {"agree": 4, "disagree": 0}, "on_each_pair's_order": {"agree": 5, "disagree": 0, "too_close_to_tell": 1}, "mean_difference": -0.025, "mean_absolute_difference_as_percent_of_the_mean_size": 0.2, "mean_absolute_difference_in_changes_between_members_as_percent_of_their_mean_size": 1.7}, "CCSD(T) against ωB97M-V": {"on_each_member's_sign": {"agree": 4, "disagree": 0}, "on_each_pair's_order": {"agree": 5, "disagree": 0, "too_close_to_tell": 1}, "mean_difference": 0.07, "mean_absolute_difference_as_percent_of_the_mean_size": 0.5, "mean_absolute_difference_in_changes_between_members_as_percent_of_their_mean_size": 2.8}}}, {"quantity": "the threshold at 0 K of dissociative attachment, with the electron on what remains, in eV", "methods_and_checks": ["A threshold is the least energy that an electron has to bring for the parts at rest, with no barrier or resonance calculated, and a negative one means that the step gives out energy. Single points in PySCF, in a triple-zeta basis with diffuse functions (quadruple zeta for CCSD(T)), on ωB97X-D3(BJ) structures, with a shared spin–orbit shift and, unless the value is vertical, zero-point energy. A member may never have been made. Each ion has the lowest form that any start reached. Other isomers weren't searched for, and may lie lower. Thresholds of attachment aren't checked against measurements."], "members": [{"member": "e⁻ + SeOF → SeF⁻ + O (X = F)", "ωB97M-V": 2.05, "PBE0-D3(BJ)": 2.18, "r²SCAN-D4": 2.44, "B2GP-PLYP-D3(BJ)": 2.11, "CCSD(T)": 2.1}, {"member": "e⁻ + SeOCl → SeCl⁻ + O (X = Cl)", "ωB97M-V": 1.45, "PBE0-D3(BJ)": 1.61, "r²SCAN-D4": 1.88, "B2GP-PLYP-D3(BJ)": 1.51, "CCSD(T)": 1.49}, {"member": "e⁻ + SeOBr → SeBr⁻ + O (X = Br)", "ωB97M-V": 1.33, "PBE0-D3(BJ)": 1.5, "r²SCAN-D4": 1.78, "B2GP-PLYP-D3(BJ)": 1.39, "CCSD(T)": 1.36}, {"member": "e⁻ + SeO(OH) → Se(OH)⁻ + O (X = OH, hydroxo)", "ωB97M-V": 2.32, "PBE0-D3(BJ)": 2.44, "r²SCAN-D4": 2.66, "B2GP-PLYP-D3(BJ)": 2.37, "CCSD(T)": 2.33}], "agreement": {"margin": 0.05, "all methods": {"on_each_member's_sign": {"agree": 4, "disagree": 0}, "on_each_pair's_order": {"agree": 6, "disagree": 0}}, "PBE0-D3(BJ) against ωB97M-V": {"on_each_member's_sign": {"agree": 4, "disagree": 0}, "on_each_pair's_order": {"agree": 6, "disagree": 0}, "mean_difference": 0.145, "mean_absolute_difference_as_percent_of_the_mean_size": 8.1, "mean_absolute_difference_in_changes_between_members_as_percent_of_their_mean_size": 5.0}, "r²SCAN-D4 against ωB97M-V": {"on_each_member's_sign": {"agree": 4, "disagree": 0}, "on_each_pair's_order": {"agree": 6, "disagree": 0}, "mean_difference": 0.403, "mean_absolute_difference_as_percent_of_the_mean_size": 22.5, "mean_absolute_difference_in_changes_between_members_as_percent_of_their_mean_size": 10.4}, "B2GP-PLYP-D3(BJ) against ωB97M-V": {"on_each_member's_sign": {"agree": 4, "disagree": 0}, "on_each_pair's_order": {"agree": 6, "disagree": 0}, "mean_difference": 0.0575, "mean_absolute_difference_as_percent_of_the_mean_size": 3.2, "mean_absolute_difference_in_changes_between_members_as_percent_of_their_mean_size": 0.8}, "CCSD(T) against ωB97M-V": {"on_each_member's_sign": {"agree": 4, "disagree": 0}, "on_each_pair's_order": {"agree": 6, "disagree": 0}, "mean_difference": 0.0325, "mean_absolute_difference_as_percent_of_the_mean_size": 1.8, "mean_absolute_difference_in_changes_between_members_as_percent_of_their_mean_size": 3.6}}}]}